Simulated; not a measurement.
{"material": "amorphous Ti₅₃Al₄₇ oxide", "nominal_atomic_percent": {"Al": 17.0, "O": 63.83, "Ti": 19.17}, "how_its_cells_were_made": "The learned potential PET-MAD-S 1.6 cooled 6 melts of about 100 atoms (starting temperature 3100 to 3300 K) at 68 to 73 K/ps, with its pressure corrected to DFT's, to 45% of their starting temperature, and then to 300 K in a few ps. VASP, in r²SCAN+rVV10 without spin, then relaxed each glass's atoms and volume at 0 K. Springs kept the hot anions from pairing. So fast a quench leaves more disorder than a real glass has, and the composition may really crystallise or unmix.", "cell": "Number 1 of 6. One cell's values scatter about the glass's.", "atoms_in_the_cell": {"Al": 16, "O": 62, "Ti": 19}, "structure": {"method": "A learned potential's quench, last relaxed in r²SCAN+rVV10 by our DFT code.", "cubic_cell_side_angstrom": 10.202, "positions_angstrom": {"Al": [[0.02, 1.84, 0.87], [3.89, 4.51, 6.07], [0.0, 1.42, 7.83], [6.78, 4.16, 5.96], [1.88, 9.07, 7.06], [7.82, 7.92, 2.07], [7.39, 1.74, 4.23], [1.68, 0.64, 4.1], [0.16, 2.75, 3.3], [5.97, 3.32, 2.75], [1.41, 5.2, 3.81], [4.54, 5.6, 9.13], [1.97, 3.14, 8.92], [6.64, 9.36, 4.68], [9.38, 0.0, 2.83], [0.94, 8.14, 4.25]], "O": [[8.49, 1.11, 8.33], [5.4, 4.16, 9.54], [2.56, 0.01, 8.27], [4.75, 9.06, 9.31], [7.2, 0.61, 5.56], [2.63, 0.01, 5.64], [1.78, 7.77, 5.75], [2.63, 3.91, 0.21], [8.6, 6.52, 1.13], [5.73, 6.9, 8.79], [6.28, 1.27, 9.48], [8.03, 5.21, 6.56], [5.93, 8.19, 5.77], [2.59, 5.92, 2.66], [9.87, 3.43, 1.62], [7.29, 9.16, 7.92], [5.43, 5.2, 5.66], [7.03, 8.84, 0.62], [2.3, 4.92, 5.41], [8.63, 4.23, 9.44], [0.76, 1.15, 2.33], [9.4, 9.19, 9.47], [0.24, 6.61, 3.85], [3.2, 1.15, 3.32], [0.27, 9.72, 4.2], [1.09, 4.6, 8.24], [5.01, 9.59, 3.94], [4.12, 6.94, 4.34], [1.02, 2.13, 4.8], [0.2, 9.88, 7.18], [6.12, 7.17, 2.21], [3.77, 8.25, 6.95], [4.64, 2.86, 1.61], [3.74, 0.96, 0.6], [6.56, 2.86, 7.09], [7.54, 6.23, 4.07], [6.92, 3.4, 4.39], [9.24, 6.83, 8.61], [8.74, 0.87, 1.03], [1.15, 6.53, 0.77], [3.98, 6.48, 0.42], [3.54, 5.35, 7.67], [5.08, 0.38, 7.16], [7.15, 4.01, 1.67], [1.89, 3.63, 2.92], [9.52, 3.02, 6.99], [9.56, 8.62, 1.86], [4.13, 8.84, 1.47], [6.14, 1.5, 2.97], [1.5, 7.61, 8.2], [2.38, 8.51, 3.27], [3.97, 2.77, 5.92], [8.97, 7.82, 5.94], [1.63, 2.23, 7.23], [8.93, 1.64, 3.55], [10.07, 4.24, 4.35], [7.78, 9.21, 3.37], [3.63, 2.41, 8.58], [1.71, 8.84, 0.52], [0.68, 1.96, 9.48], [0.19, 5.62, 6.41], [4.87, 4.71, 3.08]], "Ti": [[8.59, 4.65, 0.99], [3.48, 1.37, 6.9], [3.86, 8.54, 5.05], [5.64, 6.16, 3.83], [0.74, 3.51, 6.02], [4.51, 0.6, 2.43], [4.92, 2.49, 9.92], [5.38, 7.84, 0.5], [3.2, 4.24, 1.85], [9.3, 5.05, 7.98], [6.79, 1.18, 7.42], [3.12, 9.75, 9.92], [1.82, 6.21, 7.19], [9.0, 6.21, 5.12], [10.09, 7.68, 0.32], [9.06, 8.56, 7.68], [7.87, 0.09, 9.88], [5.48, 8.39, 7.64], [2.59, 7.51, 1.64]]}}, "density": {"method": "The volume that VASP's r²SCAN+rVV10 gave after the learned potential's quench.", "known_error": "It was 4% from the measured density (root mean square) in 45 oxide glasses and dense films.", "g_per_cm3": 3.65}, "thermal_conductivity": {"method": "Calculated by the harmonic theory of Allen and Feldman, in r²SCAN+rVV10 without spin, by our plane-wave PAW DFT code. That relaxed the cell's atoms again at its volume, to 0.003 eV/Å, and found its force constants by perturbation theory, at 500 eV and Γ. They were interpolated to 4×4×4 wavevectors, with the long-ranged forces of the Born charges. A mode's diffusivity sums its couplings to the others by the heat flux, and we gave that sum's delta function a Gaussian's standard deviation of 1.4 meV, which is four spacings of the lower half of the modes. The modes have Bose–Einstein statistics, and the structure is frozen at every temperature. Anharmonicity, the long free paths of sound waves, any electrons' heat and a film's interfaces are left out.", "known_error": "It usually reads low, and it failed its check on films. For about 55 bulk oxide glasses at room temperature, it gave a median 0.8 of the measured value, and 0.65 to 1.1 for eight in ten. About a quarter of those were measured as diffusivities, which we multiplied by our own heat capacities. For 19 oxide and nitride films the median was 0.8 too, but that range was 0.5 to 1.6, and it predicted the changes between one laboratory's films no better than assuming none. In–Zn and In–Ga–Zn oxides read 0.45 to 0.75, and no oxide of Hf or Zr could be checked. Other temperatures are nearly unchecked, and the cold values can be much lower still, as Si₃N₄'s was at 100 K.", "at_300_k_w_per_m_k": 1.25, "along_x_y_and_z_at_300_k_w_per_m_k": [1.21, 1.25, 1.28], "by_temperature_w_per_m_k": {"100 K": 0.509, "150 K": 0.781, "200 K": 0.987, "250 K": 1.14, "300 K": 1.25, "400 K": 1.39, "500 K": 1.47, "600 K": 1.52}}, "dielectric_response": {"method": "Perturbation theory in r²SCAN+rVV10 by our DFT code, on a shifted 2×2×2 mesh, with the ions' part from the harmonic modes at Γ. One soft mode can dominate that part in a cell.", "known_error": "These weren't themselves checked against measurements. In 356 oxide cells both constants were a median 2% above those of a method in VASP, whose static constant erred by about 25% against measured oxides. That one was 1.6 to 1.8 times too high for five of nine films with much La or Zr, and only 0.4 to 0.6 of the four highest measured constants, those of Nb₂O₅, SrTa₂O₆, LaLuO₃ and a bismuth borate.", "electronic_dielectric_constant": 4.31, "static_dielectric_constant": 20.5, "mean_born_charges_e": {"Al": 3.17, "O": -2.26, "Ti": 4.7}}, "run_times": ["r²SCAN+rVV10 relaxation, perturbation theory with a field and Allen–Feldman sums in our DFT code (97 atoms): 437 s on 16 vCPUs (AMD EPYC)."]}